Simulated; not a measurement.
{"formula": "TiCo2", "space_group": "P6_3/mmc", "property": "Bader charges", "method": {"name": "r²SCAN, with Bader's analysis of the density", "program": "our DFT code", "known_error": "In our tests on over 100 crystals, our DFT code's and VASP's mean charges of an element differed by 0.01 e in the median, and by about 0.3 e at most, in perchlorates, where our DFT code's match a calculation with all the electrons."}, "notes": ["A Bader charge is not an oxidation state: in a salt it's usually smaller, and in an alloy it also counts how the atoms share the space.", "Our own script averages the atoms' charges, and gives any maximum of the density on a bond between two like atoms of a non-metal or metalloid to those atoms.", "Electrons between the atoms, as in an electride, count as an atom's unless the density has a maximum there.", "The remaining notes are on the crystal's structure and ground state.", "A crystal with this formula and space group has been made, but this one began from another, predicted structure, and needn't have the same arrangement of atoms.", "r²SCAN puts the magnetic metals Cr, Fe and Co too low in energy beside many of their compounds, so one that has been made can seem unstable, most of all where that element is among its competing phases.", "r²SCAN can give a metal moments that are too large, or that the real one lacks, and can choose the wrong order."], "values": {"mean_charges_e": {"Ti": 1.33, "Co": -0.67}, "mean_basin_volumes_Å3": {"Ti": 10.3, "Co": 13.5}}, "structure": {"cell": {"a": 4.738, "c": 7.679}, "sites": [["Ti", "4f", "1/3", "2/3", 0.0606], ["Co", "2a", 0, 0, 0], ["Co", "6h", 0.83, 0.66, 0.25]], "relaxed_in": "r²SCAN", "starting_structure": "a calculated one from the Open Quantum Materials Database"}, "ground_state": {"method": "r²SCAN", "program": "our DFT code", "energy_above_hull_meV_per_atom": 50, "magnetic_order": "ferrimagnetic"}, "run_times": {"this_property": ["Our DFT code, r²SCAN single point with Bader charges (12 atoms, 847 k-points, spin-polarised): 26 s on 16 vCPUs (AMD EPYC)."]}}